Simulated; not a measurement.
{"formula": "PbSeCl", "space_group": "C2/m", "property": "relaxed structure and formation energy", "method": {"name": "r²SCAN+rVV10", "program": "dft"}, "notes": ["A learned potential took the relaxation's first steps, and DFT finished it. No distortion of lower symmetry was looked for, except any that an order of spins or orbitals brings, so the crystal may be unstable against one.", "The values with spin–orbit coupling rest on a further run, with no atom moved. All the others leave it out. In our tests on four compounds of Pb, formation energies lay 0.12 eV per atom below measured enthalpies on average without the coupling, and 0.03 below with it.", "The hull is built from a list of measured and predicted phases of these elements, in the same method. Most of those were relaxed by a learned potential and then loosely by DFT, which in a few left the potential's cell as it was.", "Without spin–orbit coupling, which lowers free atoms of Tl, Pb, Bi and Po, the cohesive energy is too high.", "The formation energy is relative to fcc Pb, trigonal Se and Cl₂ molecules.", "Our list of phases has no other structure of this formula, so none was compared.", "Without spin–orbit coupling, the gap in r²SCAN+rVV10 of a compound of Pb, Bi or Po can be far wider than the real one, as it is in PbTe and Bi₂Te₃.", "With spin–orbit coupling a gap in r²SCAN+rVV10 is usually too narrow, so it needn't be nearer the real one than the gap without."], "values": {"formation_energy_eV_per_atom": -0.898, "energy_above_hull_meV_per_atom": 57, "cohesive_energy_eV_per_atom": 3.27, "band_gap_eV": 1.3, "gap_is_direct": false, "least_direct_gap_eV": 1.32, "density_g_per_cm3": 6.04, "volume_Å3_per_atom": 29.5, "magnetic_order": "none", "formation_energy_with_spin_orbit_eV_per_atom": -0.815, "band_gap_with_spin_orbit_eV": 1.05, "least_direct_gap_with_spin_orbit_eV": 1.08, "dimensions_of_bonding": 3, "is_polar": false, "nearest_neighbours_Å": {"Se–Se": 2.34, "Pb–Cl": 2.97}, "neighbours": {"Pb": "4 Cl (1 at 2.97, 2 at 3.06 and 1 at 3.16 Å) and 3 Se (2 at 3.00 and 1 at 3.08 Å)", "Se": "1 Se at 2.34 Å and 3 Pb (2 at 3.00 and 1 at 3.08 Å)", "Cl": "4 Pb (1 at 2.97, 2 at 3.06 and 1 at 3.16 Å)"}, "lowest_mixture_of_other_formulas": [{"formula": "PbCl2", "space_group": "Pnma", "share_of_atoms": 0.5, "formation_energy_eV_per_atom": -1.464, "structure_is_from": "the Materials Project"}, {"formula": "PbSe", "space_group": "Fm-3m", "share_of_atoms": 0.333, "formation_energy_eV_per_atom": -0.669, "structure_is_from": "the Materials Project"}, {"formula": "Se", "share_of_atoms": 0.167}], "energy_above_that_mixture_meV_per_atom": 57}, "structure": {"cell": {"a": 9.793, "b": 4.428, "c": 8.201, "beta": 95.5}, "sites": [["Pb", "4i", 0.1689, 0, 0.2351], ["Se", "4i", 0.3863, 0, 0.5326], ["Cl", "4i", 0.1335, 0, 0.8476]], "relaxed_in": "r²SCAN+rVV10", "before_relaxation": {"source": "a calculated one from the Alexandria database", "space_group": "C2/m", "cell": {"a": 9.786, "b": 4.578, "c": 8.333, "beta": 95.09}, "sites": [["Pb", "4i", 0.1707, 0, 0.2378], ["Se", "4i", 0.3851, 0, 0.5351], ["Cl", "4i", 0.1366, 0, 0.8486]]}}, "notes_on_the_results": {"notes": ["Through its 3 Se and 4 Cl, Pb shares edges with 7 Pb, and corners with 4 Pb.", "The relaxed crystal is itself among the listed phases, one from Alexandria.", "No moments survive from a start with parallel spins.", "The band gap is indirect, from the zone-boundary point k = (1, 0, −0.5) to a point near k = (0.95, 0, 0.36). At their nearest, the two edges' k-points lie 0.12 Å⁻¹ apart. The least direct gap lies at the zone-boundary point k = (1, 0, −0.5). Here k is in the reciprocal axes of the conventional cell."], "on_the_method": {"known_error": "On compounds with a large volume per atom in our tests, it missed measured formation enthalpies by 0.06 eV per atom and volumes by 1.7% on average. Its competing phases and elements may have used any of our builds. Put on one zero, their energies agreed within 0.13 meV per atom in nine of ten, but about one magnetic run in fifty ended in another state."}}, "run_times": {"relaxation_and_ground_state": ["The learned potential PET-MAD, first guess at the structure, which DFT may not use (6 atoms): 11 s on 4 vCPUs (AMD EPYC).", "r²SCAN+rVV10 single point, 2 runs (6 atoms): 10 s (50 k-points) and 14 s (64 k-points, spin-polarised) on 4 vCPUs (Intel Xeon).", "r²SCAN+rVV10 relaxation (6 atoms, 64 k-points, 9 steps): 46 s on 4 vCPUs (Intel Xeon).", "r²SCAN+rVV10 relaxation (6 atoms, 240 k-points, 3 steps): 13 s on 16 vCPUs (Intel Xeon).", "r²SCAN+rVV10 single point with band energies, 3 runs (6 atoms, 64 k-points): from 12 s (bands at 43 k-points) to 31 s (bands at 108 k-points) on 4 vCPUs (Intel Xeon), summing to 60 s.", "r²SCAN+rVV10+SOC single point with band energies, 2 runs (6 atoms, 50 k-points): 7 s (bands at 13 k-points) and 13 s (with a search for the band edges over many further k-points) on 16 vCPUs (Intel Xeon).", "Together these used 18 vCPU-minutes."]}}